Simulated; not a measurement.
{"formula": "MgIn2SnAs4", "space_group": "I-42m", "property": "surface energy and band edges", "of": {"face": "(1 0 1)", "terminations": ["half a plane of Mg, with As at 0.69 Å beneath it as cut", "half a plane of Mg, with As at 0.69 Å beneath it as cut"]}, "method": {"name": "r²SCAN+rVV10 on a slab, with HSE06 for the band edges that are marked so", "program": "dft", "known_error": "In our tests on ten faces, ionisation energies were on average 0.4 eV off in HSE06 and 0.8 in r²SCAN, and up to 1.1 and 1.7 too low (MgO), and seven faces' affinities 0.3 and 0.4 eV off on average, and up to 0.9 and 1.2; the surface energy is untested."}, "notes": ["The band edges are the crystal's own, and leave out the face's states in the gap, which either side may hold.", "The cut leaves half of one plane on each side, and a face that ends in a whole plane can have very different values.", "The cut breaks 4.9 In–As (2.64 Å) and 4.9 Mg–As (2.60 Å) bonds per nm², for the two new faces together.", "The slab's two sides end in the same planes, but their atoms may lie differently, so its energy and stress are their means, and any pair of numbers has one for each.", "The slab is bare and stoichiometric. A learned potential (PET-OMat) chose its cut and starting positions, from which r²SCAN+rVV10 relaxed it, with its middle held. A reconstruction may have been missed.", "The values leave out spin–orbit coupling."], "caution": "Some of these results are doubtful; see the notes after them.", "structure": {"cell": {"a": 6.075, "c": 12.02}, "sites": [["Mg", "2a", 0, 0, 0], ["In", "4d", 0, 0.5, 0.25], ["Sn", "2b", 0, 0, 0.5], ["As", "8i", 0.2493, 0.2493, 0.1229]], "relaxed_in": "r²SCAN+rVV10", "starting_structure": "a calculated one, made by putting other elements into a structure from the Materials Project or the Crystallography Open Database and relaxing it with the learned potential PET-OMat", "slab": {"atoms": 64, "thickness_A": 21.7, "surface_cell": {"a": 7.39, "b": 11.33, "gamma": 102.2}}}, "values": {"mean_surface_energy_J_per_m2": 0.95, "ionisation_energy_eV": [5.0, 4.87], "electron_affinity_eV": [4.36, 4.24], "ionisation_energy_hse06_eV": [5.14, 5.03], "electron_affinity_hse06_eV": [4.22, 4.11], "filled_surface_states_above_valence_top_eV": 0.66, "mean_tensile_surface_stress_averaged_over_directions_N_per_m": 0.3, "outer_atoms_move_out_from_slab_middle_A": [{"Mg": -0.85}, {"Mg": -0.77}]}, "ground_state": {"method": "r²SCAN+rVV10", "program": "dft", "energy_above_hull_meV_per_atom": 0, "magnetic_order": "none"}, "notes_on_the_results": {"notes": ["Relaxing moves Mg atoms by up to 1.1 Å, so the values are of a face that has rearranged, and may no longer end as it was cut.", "Another cut of this face gives 0.94 J/m², as the mean of its two sides.", "Another cut of this face gives 0.96 J/m².", "Another cut of this face, which the learned potential puts about as low or lower, wasn't calculated to the end or failed a check.", "The remaining notes are on the crystal's structure and ground state.", "At its size, the gap in r²SCAN+rVV10 is typically 20 to 40% too narrow, by our tests, and can be under half the real one."]}, "run_times": {"this_property": ["The learned potential PET-OMat, first guess at the structure, which DFT may not use (8 atoms): 8 s on 4 vCPUs (AMD EPYC).", "The learned potential PET-OMat, screening and relaxations of candidate slabs, 3 runs (at most 128 atoms): from 72 s (1 face) to 5.3 min (13 faces) on 16 vCPUs, summing to 7.8 min.", "r²SCAN+rVV10 single point, 28 runs: from 14 s (16 atoms, 96 k-points) to 4.5 min (64 atoms, 45 k-points, cell with vacuum) on 16 vCPUs (AMD EPYC), summing to 42 min.", "r²SCAN+rVV10 single point, 6 runs: from 17 s (8 atoms, 128 k-points) to 97 s (24 atoms, 16 k-points, cell with vacuum) on 4 vCPUs, summing to 4.0 min.", "r²SCAN+rVV10 relaxation in a fixed cell (24 atoms, 9 k-points, cell with vacuum, 5 steps): 55 s on 4 vCPUs (AMD EPYC).", "r²SCAN+rVV10 relaxation in a fixed cell, 10 runs (cell with vacuum): from 28 s (32 atoms, 16 k-points, 2 steps) to 4.3 min (64 atoms, 18 k-points, 6 steps) on 16 vCPUs (AMD EPYC), summing to 17 min.", "r²SCAN+rVV10 single point with band energies, 4 runs (cell with vacuum): from 41 s (32 atoms, 25 k-points, bands at 16 k-points) to 2.2 min (64 atoms, 15 k-points, bands at 14 k-points) on 16 vCPUs (AMD EPYC), summing to 5.9 min.", "r²SCAN+rVV10 single point with band energies (8 atoms, 75 k-points, bands at 1 k-point): 9 s on 4 vCPUs (AMD EPYC).", "HSE06 single point (8 atoms, 75 k-points): 28 s on 16 vCPUs (AMD EPYC).", "HSE06 single point, 2 runs (24 atoms, 9 k-points, cell with vacuum): 7.1 to 10 min each on 16 vCPUs (AMD EPYC).", "HSE06 single point, 3 runs (48 atoms, cell with vacuum): from 30 min (6 k-points) to 63 min (8 k-points) on 32 vCPUs (AMD EPYC), summing to 2.3 h.", "Together these used 96 vCPU-hours.", "These runs were for 7 cuts of its faces together."]}}